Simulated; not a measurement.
{"formula": "Rb5Rh2O6", "space_group": "C2/c", "property": "orbital make-up of the electronic states", "method": {"name": "r²SCAN, with Löwdin's projections of the states", "program": "our DFT code", "known_error": "In our tests on 61 crystals, our DFT code and VASP agreed within 0.05 eV on a centre and 1 point on a share nine times in ten, but another choice of orbitals often changes a share by 10 to 60% of itself, and typically moves a centre by 0.1 eV, or by 0.3 for an early metal's d and 0.7 for a metal's p."}, "notes": ["Our DFT code projects the states on free atoms' orbitals, made orthogonal by Löwdin's method, and our own script averages over energy, so counts and shares are approximate.", "A shell's centre is the mean energy of the middle 80% of its filled states, over all its element's atoms, and its marks are the means around their 10% and 90% points. Its count includes its share of the bonds, so a formally empty shell has one too.", "What a shell has below the lowest energy that is counted, as in the 2s bands of N, O and F, is left out, so its count can be short.", "Energies are from the valence-band top, and states are counted down to −12 eV, or −17 for Rb 4p. A shell may have gaps between its marks, so its centre is a mean and needn't be a level. Weight in a distant band can pull a mark far out, and the centre too.", "The shares of the highest filled and the lowest empty state are means over any states that are degenerate with them. Those within 0.3 eV can differ, since a flatter band nearby can outweigh that state.", "The rest of the states lies in shells that aren't named, such as most elements' outer s, or in no orbital, as between the atoms. Most metals' empty p shells aren't projected on, so their neighbours' counts and shares take in part of that weight.", "These states are calculated without spin–orbit coupling, which would split Rb 4p.", "The remaining notes are on the crystal's structure and ground state.", "r²SCAN can choose the wrong magnetic order, or give one to a crystal that really has none."], "caution": "The crystal's structure or ground state is in some doubt; see the notes after the results.", "values": {"filled_shells": {"Rb 4p": {"electrons_per_atom": 5.9, "centre_eV": -11.1, "lower_mark_eV": -11.7, "upper_mark_eV": -10.7}, "Rh 4d": {"electrons_per_atom": 7.1, "centre_eV": -3.21, "lower_mark_eV": -5.8, "upper_mark_eV": -0.5}, "O 2p": {"electrons_per_atom": 5.0, "centre_eV": -2.92, "lower_mark_eV": -5.4, "upper_mark_eV": -1.0}}, "shares_within_0.3_eV_of_the_valence_band_top_percent": {"Rh 4d": 49, "O 2p": 45, "the rest": 6}, "shares_within_0.3_eV_of_the_conduction_band_bottom_percent": {"Rh 4d": 55, "O 2p": 41, "the rest": 4}, "shares_of_the_highest_filled_state_percent": {"Rh 4d": 58, "O 2p": 36, "the rest": 5}, "shares_of_the_lowest_empty_state_percent": {"Rh 4d": 55, "O 2p": 42, "the rest": 4}}, "structure": {"cell": {"a": 11.39, "b": 7.248, "c": 13.529, "beta": 93.36}, "sites": [["Rb", "4e", 0, 0.1061, 0.25], ["Rb", "8f", 0.0759, 0.2196, 0.5226], ["Rb", "8f", 0.1694, 0.4976, 0.819], ["Rh", "8f", 0.2084, 0.3906, 0.0769], ["O", "8f", 0.0638, 0.4039, 0.1346], ["O", "8f", 0.1595, 0.1538, 0.0097], ["O", "8f", 0.2202, 0.1019, 0.3667]], "relaxed_in": "r²SCAN", "starting_structure": "a calculated one from the Alexandria database"}, "ground_state": {"method": "r²SCAN", "program": "our DFT code", "energy_above_hull_meV_per_atom": 9, "magnetic_order": "antiferromagnetic"}, "notes_on_the_results": {"notes": ["The highest energy at which Rb 4p holds most of the states is −10.61 eV, and the next band begins 4.35 eV above that.", "The remaining notes are on the crystal's structure and ground state.", "Without a U, the gap in r²SCAN of a compound with moments on an open d shell can be several times too narrow.", "The ground state leaves out spin–orbit coupling, which is strong on Rh, and can change or remove the moments, and with them the order and any gap."]}, "run_times": {"this_property": ["Our DFT code, r²SCAN single point with density of states (52 atoms, 36 k-points, 160-point k-mesh for the density of states, spin-polarised): 6.8 min on 16 vCPUs (Intel Xeon)."]}}